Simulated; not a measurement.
{"formula": "Ca2ZnWN4", "space_group": "Pmn2_1", "property": "orbital make-up of the electronic states", "method": {"name": "r²SCAN, with Löwdin's projections of the states", "program": "our DFT code", "known_error": "In our tests on 61 crystals, our DFT code and VASP agreed within 0.05 eV on a centre and 1 point on a share nine times in ten, but another choice of orbitals often changes a share by 10 to 60% of itself, and typically moves a centre by 0.1 eV, or by 0.3 for an early metal's d and 0.7 for a metal's p."}, "notes": ["Our DFT code projects the states on free atoms' orbitals, made orthogonal by Löwdin's method, and our own script averages over energy, so counts and shares are approximate.", "A shell's centre is the mean energy of the middle 80% of its filled states, over all its element's atoms, and its marks are the means around their 10% and 90% points. Its count includes its share of the bonds, so a formally empty shell has one too.", "What a shell has below the lowest energy that is counted, as in the 2s bands of N, O and F, is left out, so its count can be short.", "In our tests against measurement (in arXiv:1505.05245 and arXiv:2007.11150), r²SCAN put the d states of Zn and Cd 1.6 to 3.2 eV too high.", "Energies are from the valence-band top, and states are counted down to −12 eV, or −17 for Zn 3d. A shell may have gaps between its marks, so its centre is a mean and needn't be a level. Weight in a distant band can pull a mark far out, and the centre too.", "The shares of the highest filled and the lowest empty state are means over any states that are degenerate with them. Those within 0.3 eV can differ, since a flatter band nearby can outweigh that state.", "The empty d shell of Ca is projected on for the shares, and not for the counts.", "The d shell of Ca is wide enough to take in part of the neighbours' states, so its weight in the filled states can be too high.", "These states are calculated without spin–orbit coupling, which would split W 5d.", "The remaining notes are on the crystal's structure and ground state.", "The gap in r²SCAN is typically 20 to 30% too narrow, by our tests."], "caution": "Some of these results are doubtful; see the notes after them.", "structure": {"cell": {"a": 6.98, "b": 6.327, "c": 5.475}, "sites": [["Ca", "4b", 0.2477, 0.1827, 0], ["Zn", "2a", 0, 0.3376, 0.4849], ["W", "2a", 0, 0.6608, 0.9805], ["N", "2a", 0, 0.3963, 0.1231], ["N", "2a", 0, 0.6231, 0.6468], ["N", "4b", 0.2292, 0.8104, 0.0544]], "relaxed_in": "r²SCAN", "starting_structure": "a calculated one from the Alexandria database"}, "values": {"filled_shells": {"Zn 3d": {"electrons_per_atom": 10.0, "centre_eV": -5.45, "lower_mark_eV": -5.6, "upper_mark_eV": -4.0}, "W 5d": {"electrons_per_atom": 3.6, "centre_eV": -3.23, "lower_mark_eV": -4.8, "upper_mark_eV": -2.1}, "N 2p": {"electrons_per_atom": 4.5, "centre_eV": -1.93, "lower_mark_eV": -4.3, "upper_mark_eV": -0.3}}, "shares_within_0.3_eV_of_the_valence_band_top_percent": {"N 2p": 86, "Ca 3d": 6, "Zn 3d": 3, "W 5d": 1, "the rest": 4}, "shares_within_0.3_eV_of_the_conduction_band_bottom_percent": {"Ca 3d": 20, "W 5d": 17, "N 2p": 9, "the rest": 54}, "shares_of_the_highest_filled_state_percent": {"N 2p": 90, "Ca 3d": 4, "Zn 3d": 3, "the rest": 3}, "shares_of_the_lowest_empty_state_percent": {"Ca 3d": 15, "W 5d": 9, "N 2p": 9, "the rest": 67}}, "ground_state": {"method": "r²SCAN", "program": "our DFT code", "energy_above_hull_meV_per_atom": 58, "magnetic_order": "none"}, "notes_on_the_results": {"notes": ["The rest of the states lies in shells that aren't named, such as most elements' outer s, or in no orbital, as between the atoms. At the conduction-band bottom it is so large that the named shells are a poor description. Most metals' empty p shells aren't projected on, so their neighbours' counts and shares take in part of that weight.", "The remaining notes are on the crystal's structure and ground state.", "The crystal lies 58 meV per atom above another structure of this formula, one from our own calculations in space group P2_1/m."]}, "run_times": {"this_property": ["Our DFT code, r²SCAN single point with density of states, 2 runs (16 atoms, 80 k-points, 720-point k-mesh for the density of states): 46 to 57 s each on 16 vCPUs (AMD EPYC).", "Of these, the runs added for the analysis of the shells (methods run: r²SCAN) used 15 vCPU-minutes.", "Of these, the runs added for the analysis of the band edges (methods run: r²SCAN) used 12 vCPU-minutes.", "A calculation may also rest on runs that weren't added for it."]}}